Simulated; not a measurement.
{"formula": "Ti5VRu6", "space_group": "Immm", "property": "Mössbauer parameters", "of": {"nucleus": "99Ru"}, "method": {"name": "r²SCAN", "program": "dft", "known_error": "In our tests its isomer shifts missed 11 measured ones by 0.06 mm/s on average, of a range of 1.9."}, "notes": ["The parameters are for atoms at rest. Velocities are for the γ ray of 89.4 keV. The coupling is eQVzz, for the excited level's tabulated quadrupole moment Q of +231 mb (Stone, IAEA, INDC(NDS)-0833, 2021). A site's number counts its element's sites in the structure's order.", "The isomer shift is against Ru metal, from the density at the nucleus by a straight line that is fitted to the measured shifts of 11 sites. Four of those are complex ions, which we calculated in salts of our own choice. We haven't compared this nucleus's calculated couplings with measured ones."], "structure": {"cell": {"a": 4.316, "b": 6.105, "c": 12.948}, "sites": [["Ti", "2a", 0, 0, 0], ["Ti", "4i", 0, 0, 0.3349], ["Ti", "4j", 0.5, 0, 0.1672], ["V", "2d", 0.5, 0, 0.5], ["Ru", "4h", 0, 0.2476, 0.5], ["Ru", "8l", 0, 0.2513, 0.1653]], "relaxed_in": "r²SCAN", "starting_structure": "a calculated one from the Alexandria database"}, "values": {"sites": {"Ru1": {"isomer_shift_mm_per_s": 0.04, "quadrupole_coupling_mm_per_s": -0.09, "Vzz_1e21_V_per_m2": -1.15, "asymmetry": 0.15, "Vzz_axis": "along a"}, "Ru2": {"isomer_shift_mm_per_s": 0.04, "quadrupole_coupling_mm_per_s": -0.07, "Vzz_1e21_V_per_m2": -0.91, "asymmetry": 0.11, "Vzz_axis": "along its bonds to Ti and V"}}, "mean_isomer_shift_mm_per_s": 0.04}, "ground_state": {"method": "r²SCAN", "program": "dft", "energy_above_hull_meV_per_atom": 8, "magnetic_order": "none"}, "notes_on_the_results": {"notes": ["At Ru1, a coarser mesh of k-points changes the quadrupole coupling by 0.01 mm/s.", "At Ru2, a coarser mesh of k-points changes the quadrupole coupling by 0.01 mm/s.", "By Löwdin's projections, Ru1's d orbitals hold 7.40 electrons, and dxy + dx²−y² − (dxz + dyz)/2 − dz² is +0.03, with z along the axis of Vzz; Ru2's d orbitals hold 7.41 electrons, and dxy + dx²−y² − (dxz + dyz)/2 − dz² is +0.03, with z along the axis of Vzz. These counts move charge from anions to cations, so they compare only between sites with like neighbours, and to about 0.03 electron. A positive imbalance makes Vzz more positive, but uneven p orbitals, which aren't counted, often outweigh it."]}, "run_times": {"this_property": ["r²SCAN single point with electric field gradients, 2 runs (12 atoms): 12 s (540 k-points) and 17 s (1,125 k-points) on 16 vCPUs (AMD EPYC).", "r²SCAN single point (12 atoms, 576 k-points): 16 s on 16 vCPUs (AMD EPYC).", "Together these used 12 vCPU-minutes."]}}